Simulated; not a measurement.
{"property": "migration barrier, by several methods", "host": "In2O3", "host_structure": "bixbyite", "defect": "interstitial Fe", "charge": 3, "unpaired_electrons": 5, "definition": "The highest point of the lowest path that was found on which the guest can travel without end in at least one direction, counted from the defect's lowest form (a form is a relaxed local minimum), at a fixed charge and spin. As for diffusion in equilibrium, the path needn't pass through that form, though a guest that starts there has to get out of it first. The guest may take a host atom's site while that atom stays beside it (within 3.3 Å for the lowest form, unless the path has a lower one, and about 4.7 Å on the way, or 0.3 Å more in the larger cell). It leaves out the energy to form the defect, and any trapping at others. That path is r²SCAN's, for travel in all three dimensions. A rough first look in r²SCAN tried the charges +3, +2, +1 and 0, and set aside +1 and 0, for which it had no lowest form that held its carriers. This one was taken as the lowest of the rest over part of the gap. It needn't be the stable one at a given Fermi level.", "in_every_method": "The structures are r²SCAN's, in fixed supercells on the host's r²SCAN lattice, and the other methods' values are at those. A method shares the doubts of those that it builds on. There is no zero-point, thermal or spin–orbit term, and the two functionals have no added dispersion term. The number of unpaired electrons is held. A charged cell has a uniform background, and no correction, which would nearly cancel in a barrier.", "check_against_measurements": "The only measured barriers of interstitials in oxides were of H, Li and He in TiO₂, SnO₂ and In₂O₃. The methods agreed far better with each other than with those. The search can miss a lower form or path, which no later method would mend, and a measured barrier can include trapping or be along a harder direction.", "methods": [{"method": "r²SCAN", "program": "dft", "how": "Plane-wave PAW DFT, on the host's r²SCAN lattice, with the supercell fixed and all atoms free. Forms were relaxed from many starts and joined by climbing-image elastic bands, in r²SCAN at 420 eV, in 80 sites with one mean-value k-point. The search then went on from its low forms and hops in 320 sites with one mean-value k-point. In all it took 104 relaxations and 40 bands in r²SCAN. r²SCAN's barrier is from single points on the deciding structures, at 520 eV with 2×2×2 k-points. Those runs were made earlier, and aren't among the times below.", "known_error": "It missed 5 measured barriers in oxides by 0.42 eV on average (at worst 1.16 too low).", "barrier_eV": 1.07}, {"method": "HSE06", "program": "dft", "how": "r²SCAN's value, plus the change from r²SCAN to HSE06 in self-consistent single points, in 80 sites at 520 eV with one mean-value k-point.", "known_error": "It missed 5 measured barriers in oxides by 0.44 eV on average (at worst 1.17 too low).", "barrier_eV": 1.11}, {"method": "RPA+ on r²SCAN's orbitals", "program": "dft", "how": "r²SCAN's value, plus the change from r²SCAN to exact exchange with random-phase correlation and a local short-range correction, evaluated once on r²SCAN's orbitals. That is for the whole cell of 80 sites at 500 eV, without the cores' correlation, at the one k-point (½, ½, 0).", "known_error": "It missed 5 measured barriers in oxides by 0.47 eV on average (at worst 1.16 too low). Another k-point moved its change by up to 0.24 eV in a test with a small gap, and by 0.03 or less in four others.", "barrier_eV": 1.17, "each_run_with_its_scf": ["31.7 minutes on 32 vCPUs, with 29 GiB", "31.9 minutes on 32 vCPUs, with 29 GiB"]}, {"method": "RPA+ on HSE06's orbitals", "program": "dft", "how": "HSE06's value, plus the change from HSE06 to exact exchange with random-phase correlation and a local short-range correction, evaluated once on HSE06's orbitals. That is for the whole cell of 80 sites at 500 eV, without the cores' correlation, at the one k-point (½, ½, 0).", "known_error": "It missed 5 measured barriers in oxides by 0.47 eV on average (at worst 1.16 too low). Other k-points moved its change by up to 0.05 eV in five hops in Si and Ge.", "barrier_eV": 1.21, "each_run_with_its_scf": ["34.7 minutes on 32 vCPUs, with 38 GiB", "38.5 minutes on 32 vCPUs, with 38 GiB"]}, {"method": "CCSD(T) embedded in RPA+", "program": "dft", "how": "The value in RPA+ on HSE06's orbitals, plus the change when coupled cluster with singles, doubles and perturbative triples replaces it for 45 electrons on and around 1 Fe and 4 O, in the same cell and at the same k-point. It keeps about 8 to 11 virtual natural orbitals for each occupied one, with an MP2 correction for more. The rest of the crystal stays in RPA+.", "known_error": "It missed 5 measured barriers in oxides by 0.46 eV on average (at worst 1.13 too low). A larger region or more virtual orbitals moved it by up to 0.03 eV in five simple closed-shell hops.", "barrier_eV": 1.22, "each_run_with_its_scf_and_rpa": ["100.4 minutes on 60 vCPUs, with 53 GiB", "48.5 minutes on 60 vCPUs, with 51 GiB"]}], "warnings_in_those_runs": {"correlation_precision": "With these settings, the correlated method runs partly below double precision."}, "structures": {"about": "r²SCAN's places in the smaller cell, in Å, of the atoms near the change, at the minimum and then at the saddle, where like atoms are paired by nearness. The saddle needn't lie beside the minimum, so the arrows needn't show a single hop, and an atom's periodic image may be nearer to the guest than the place that is shown. A star marks CCSD(T)'s region.", "unit_cell_ang": [[10.157, 0.0, 0.0], [0.0, 10.157, 0.0], [0.0, 0.0, 10.157]], "supercell_ang": [[0.0, 10.157, 0.0], [10.157, 0.0, 0.0], [0.0, 0.0, -10.157]], "atoms": ["Fe* 0.00 0.00 0.00 → 0.67 0.56 -0.68", "O* 1.96 -0.14 -0.13 → 2.20 -0.29 -0.31", "O* -0.14 1.95 -0.13 → -0.25 2.05 -0.15", "O* 0.16 -0.17 -2.24 → 0.23 -0.18 -2.29", "O* -0.13 -0.14 1.96 → -0.06 -0.15 2.10", "O -2.27 0.15 -0.16 → -2.49 0.22 -0.18", "O -0.17 -2.28 0.17 → -0.14 -2.49 0.21", "In 1.53 1.52 1.54 → 1.43 1.44 1.72", "In -1.52 1.28 -1.85 → -1.68 1.31 -1.78", "In 1.28 -1.87 -1.50 → 1.23 -2.03 -1.40", "In -1.86 -1.52 1.29 → -1.68 -1.36 1.19", "O 2.60 2.65 0.18 → 2.48 2.50 0.24", "O 2.57 2.12 -2.54 → 2.49 2.08 -2.49", "In 1.18 3.36 -1.37 → 1.16 3.44 -1.38", "O -0.20 2.59 -2.92 → -0.25 2.55 -2.88", "In 3.76 1.20 -1.04 → 3.81 1.20 -1.04"]}, "run_times": ["r²SCAN single point, in the DFT code, 2 runs (81 atoms): 16 to 17 s each on 16 vCPUs (AMD EPYC).", "HSE06 single point, in the DFT code, 2 runs (81 atoms): 102 to 113 s each on 16 vCPUs (AMD EPYC).", "RPA+ single point on r²SCAN's orbitals, in the DFT code, 2 runs (81 atoms): 1,906 to 1,914 s each on 32 vCPUs (AMD EPYC).", "RPA+ single point on HSE06's orbitals, in the DFT code, 2 runs (81 atoms): 2,081 to 2,314 s each on 32 vCPUs (AMD EPYC).", "CCSD(T) within RPA+ single point on HSE06's orbitals, in the DFT code, with no result, 2 runs (81 atoms): 3,353 to 3,473 s each on 32 vCPUs (AMD EPYC).", "CCSD(T) within RPA+ single point on HSE06's orbitals, in the DFT code, 2 runs (81 atoms): 2,910 to 6,028 s each on 60 vCPUs (AMD EPYC, Intel Xeon)."]}